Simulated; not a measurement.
{"fragment": "CH2C(C)CH2", "formula": "C4H4", "face": "D0₂₃-ZrAl₃(110)", "about": "Part of a network of reactions for the thermal atomic layer deposition of ZrAl3 on itself. The slab was cut from the crystal at rev-vdW-DF2's lattice (a = 4.007, c = 17.296 Å), and is 8.6 Å thick, with its lowest 57% of atoms held and Al outermost. In rev-vdW-DF2 it had the lowest surface energy of 26 endings of 5 low-index faces that aren't polar, each in its smallest cell, at chemical potentials midway between those of the film's equilibria with its two neighbouring solids. In rev-vdW-DF2's tests of this slab with Cl, CO and an adatom, a finer k-mesh than the energies' moved an energy of adsorption by up to 0.03 eV (1.9%), a wider cell (where the site was the same) by 0.01 eV (0.7%), and more held layers by 0.05 eV (3.6%), where the percentages are of those energies' mean size. The film is taken to be this form of the crystal, though it may grow in another, or be amorphous.", "method": "Plane-wave PAW DFT. rev-vdW-DF2 made the structures and vibrations, from starts that learned potentials proposed, and r²SCAN+rVV10, optB88-vdW and RPBE are single points on those structures. optB88-vdW is close kin to rev-vdW-DF2, so their agreement shows little, and RPBE has no dispersion, so it binds large fragments too weakly. A star marks what is adsorbed. Each fragment is alone in its cell on a clean face, where a film that grows is crowded and rough. Energies are electronic, with no zero-point energy unless they say so. The slab is Al66Zr18, with its lowest 48 atoms held, in a cell of 1.47 nm² by 25 Å, with a dipole correction. Its k-mesh is 2×2 shifted for structures and 3×3 shifted for energies, which are extrapolated from a Gaussian smearing of 0.2 eV. Each energy had a search for lower electronic states. rev-vdW-DF2's also tested for a magnet, and the other methods have spin only where it found one. Free molecules and solids were relaxed in rev-vdW-DF2 too, in cells and meshes of their own, and each method has one cutoff for them and the slab. Atoms count as bonded within 1.22 times the sum of their covalent radii plus 0.1 Å, and hollows of different stacking aren't told apart. Wavenumbers are with the slab held still, so by the reduced mass the stretch of a bond to one of its atoms is too low, by up to about half where that atom is much the lighter.", "search": "The learned potential PET-MAD relaxed 112 starts, which were made by docking it at random sites. It then tried 64 changes to the lowest. Another learned potential relaxed 144 more starts. DFT relaxed 2 of the proposed structures.", "known_errors": ["Against 9 binding energies of H, O and small molecules on Ru, Rh and Ir, derived from measurements, the mean absolute error was 0.33 eV (29% of the mean size) in rev-vdW-DF2, 0.49 (43%) in r²SCAN+rVV10, 0.33 (29%) in optB88-vdW and 0.29 (25%) in RPBE. In rev-vdW-DF2, all of them were too strong. RPBE's error is mostly that of NH₃ and two alkanes, which it binds too weakly or not at all. In rev-vdW-DF2, 7 differences between them of over 0.2 eV (0.61 on average) were 25% off, and 100% had the right sign. So rev-vdW-DF2 missed our pass mark (0.2 eV and 25%, with differences under 50% off and 85% right in sign). Trends between faces are barely tested. No measured case had a halogen, a precursor or a large ligand, or was on Mo or a compound.", "A random 75 early fragments were searched again, about three times as hard and from another seed. In rev-vdW-DF2 that found a state over 0.1 eV lower (3% of a mean formation energy) in 6 of them, by at most 0.8 eV. The larger ones among them had had about 50 to 65 starts on PET-MAD, where later ones have 112."], "first_starts_that_became_something_else_on_PET-MAD": {"cyclo[C(CH2)CCH2]*": 12}, "formation_energy_eV": {"reaction": "4 CH4(g) → CH2C(C)CH2* + 6 H2(g)", "rev-vdW-DF2": 4.03, "r²SCAN+rVV10": 4.62, "optB88-vdW": 3.94, "RPBE": 5.33, "range": "1.39 eV, 31% of their mean size (0.68 eV without RPBE)", "signs": "agree"}, "in_rev-vdW-DF2": {"bonded": "C to 2 Al and 1 Zr; C to 1 Zr; C to 1 Al (×2)", "bonds_to_the_slab_Å": {"C1–Al(s)": [1.99, 1.99], "C1–Zr(s)": [2.41], "C2–Zr(s)": [2.82], "C3–Al(s)": [2.1], "C6–Al(s)": [2.1]}, "own_bonds_Å": {"C1–C2": 1.42, "C2–C3": 1.48, "C3–H4": 1.1, "C3–H5": 1.1, "C2–C6": 1.48, "C6–H7": 1.1, "C6–H8": 1.1}, "bader_charge_e": -2.74, "bader_charges_e": {"C1": -1.6, "C2": -0.06, "C3": -0.56, "H4": 0.0, "H5": 0.01, "C6": -0.56, "H7": 0.01, "H8": 0.0}, "work_function_eV": {"clean": 4.21, "with_it": 4.18}, "d_band_centre_of_the_bonded_atoms_when_clean_eV": 1.24, "largest_move_of_a_slab_atom_Å": 0.22, "poses_and_their_eV_above_it_on_the_structures_mesh": [["C to 2 Al and 1 Zr; C to 1 Zr; C to 1 Al (×2)", 0.0], ["C to 2 Al and 1 Zr; C to 1 Al (×2)", 0.12]], "structure_Å": "C1 0.00 0.00 0.61; C2 -0.87 0.85 1.34; C3 -0.51 2.24 1.71; H4 0.57 2.43 1.71; H5 -0.98 2.58 2.64; C6 -2.25 0.47 1.71; H7 -2.60 0.94 2.64; H8 -2.42 -0.61 1.72; Zr(s) -0.85 0.83 -1.48; Al(s) 1.80 0.40 -0.13; Al(s) -0.37 -1.81 -0.13; Al(s) -1.30 3.39 0.14; Al(s) -3.41 1.24 0.14"}, "run_times": ["a search for a fragment's poses with the learned potential PET-MAD (92 atoms): 687 s on 16 vCPUs (Intel Xeon).", "relaxations with a learned potential, and not DFT (92 atoms): 15 s on one shared H100.", "rev-vdW-DF2 relaxation of a slab, 3 runs (84 to 92 atoms): 34 to 93 s each on 16 vCPUs (AMD EPYC, Intel Xeon).", "rev-vdW-DF2 single point on a slab, with a search for lower electronic states, 3 runs (84 to 92 atoms): 63 to 298 s each on 16 vCPUs (AMD EPYC, Intel Xeon).", "r²SCAN+rVV10 single point on a slab, with a search for lower electronic states, 2 runs (84 to 92 atoms): 99 to 320 s each on 16 vCPUs (AMD EPYC, Intel Xeon).", "optB88-vdW single point on a slab, with a search for lower electronic states, 2 runs (84 to 92 atoms): 56 to 83 s each on 16 vCPUs (AMD EPYC, Intel Xeon).", "RPBE single point on a slab, with a search for lower electronic states, 2 runs (84 to 92 atoms): 31 to 45 s each on 16 vCPUs (AMD EPYC).", "rev-vdW-DF2 force constants of an adsorbate by finite differences in the DFT code, 2 runs (92 atoms): 623 to 658 s each on 16 vCPUs (Intel Xeon)."]}